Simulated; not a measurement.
{"formula": "Sr3Hf2O7", "space_group": "I4/mmm", "property": "effective masses", "method": {"name": "r²SCAN without spin–orbit coupling or phonons, as the bare bands' conductivity masses, averaged over each edge's carriers at 300 K", "program": "The DFT code and BoltzTraP2 26.3.1", "known_error": "In our tests against HSE06 with spin–orbit coupling, r²SCAN's mean masses were 8% off for the electrons of 12 semiconductors and 13% off for the holes of nine, which were mostly too light."}, "notes": ["A carrier's mass is the harmonic mean over directions.", "The distance to the next band is the least at one k-point, among the states within 0.1 eV of the edge.", "Coordinates of k are in the reciprocal axes of the conventional cell.", "The remaining notes are on the crystal's structure and ground state.", "The gap in r²SCAN is typically 20 to 30% too narrow, by our tests."], "caution": "The crystal's structure or ground state is in some doubt; see the notes after the results.", "values": {"electron_mass_mₑ": 0.54, "electron_masses_by_direction_mₑ": {"in the ab plane": 0.36, "along c": 27}, "electron_density_of_states_mass_mₑ": 0.99, "effective_density_of_conduction_states_at_300_K_per_cm3": 2.5e+19, "conduction_bottom_at": "Γ", "distance_to_the_next_conduction_band_eV": 0.19, "hole_mass_mₑ": 1.9, "hole_masses_by_direction_mₑ": {"in the ab plane": 2.6, "along c": 1.3}, "hole_density_of_states_mass_mₑ": 3.2, "effective_density_of_valence_states_at_300_K_per_cm3": 1.4e+20, "valence_top_at": "zone-boundary point k = (0.5, 0.5, 0)", "distance_to_the_next_valence_band_eV": 0.0}, "structure": {"cell": {"a": 4.108, "c": 20.902}, "sites": [["Sr", "2a", 0, 0, 0], ["Sr", "4e", 0, 0, 0.1865], ["Hf", "4e", 0, 0, 0.4004], ["O", "2b", 0, 0, 0.5], ["O", "4e", 0, 0, 0.3014], ["O", "8g", 0, 0.5, 0.0979]], "relaxed_in": "r²SCAN", "starting_structure": "a calculated one from the Alexandria database"}, "ground_state": {"method": "r²SCAN", "program": "dft", "energy_above_hull_meV_per_atom": 27, "magnetic_order": "none"}, "notes_on_the_results": {"notes": ["The remaining notes are on the crystal's structure and ground state.", "Another structure of this formula, one from the Materials Project in space group Ccce, lies 15 meV per atom below the crystal."]}, "run_times": {"this_property": ["r²SCAN single point with band energies (12 atoms, 64 k-points, bands at 40 k-points): 9 s on 4 vCPUs (AMD EPYC).", "r²SCAN single point with band energies, 5 runs (12 atoms, 64 k-points): from 8 s (bands at 192 k-points) to 15 s (bands at 320 k-points) on 16 vCPUs (AMD EPYC), summing to 54 s.", "BoltzTraP2, band interpolation and Boltzmann transport (12 atoms, 10 bands, 552 irreducible k-points): 21 s on 4 vCPUs (AMD EPYC).", "Together these used 16 vCPU-minutes."]}}